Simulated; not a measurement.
{"formula": "Hf5Sn2C3", "space_group": "R-3m", "property": "orbital make-up of the electronic states", "method": {"name": "r²SCAN, with Löwdin's projections of the states", "program": "our DFT code", "known_error": "In our tests on 61 crystals, our DFT code and VASP agreed within 0.05 eV on a centre and 1 point on a share nine times in ten, but another choice of orbitals often changes a share by 10 to 60% of itself, and typically moves a centre by 0.1 eV, or by 0.3 for an early metal's d and 0.7 for a metal's p."}, "notes": ["Our DFT code projects the states on free atoms' orbitals, made orthogonal by Löwdin's method, and our own script averages over energy, so counts and shares are approximate.", "A shell's centre is the mean energy of the middle 80% of its filled states, over all its element's atoms, and its marks are the means around their 10% and 90% points. Its count includes its share of the bonds, so a formally empty shell has one too.", "Energies are from the Fermi level, and states are counted down to −17 eV. A shell may have gaps between its marks, so its centre is a mean and needn't be a level. Weight in a distant band can pull a mark far out, and the centre too.", "Densities of states are of both spins, and are converged to about 5%, except beside narrow peaks and in dips. Those at the Fermi level are averaged over about 0.1 eV, so beside a steep edge they take in its tail.", "The rest of the states lies in shells that aren't named, such as most elements' outer s, or in no orbital, as between the atoms. Most metals' empty p shells aren't projected on, so their neighbours' counts and shares take in part of that weight.", "These states are calculated without spin–orbit coupling, which would split Hf 5d and Sn 5p."], "values": {"filled_shells": {"Hf 5d": {"electrons_per_atom": 2.9, "centre_eV": null, "lower_mark_eV": null, "upper_mark_eV": -0.9}, "Sn 5s": {"electrons_per_atom": 1.4, "centre_eV": -7.92, "lower_mark_eV": -10.3, "upper_mark_eV": -3.7}, "Sn 5p": {"electrons_per_atom": 2.8, "centre_eV": -3.43, "lower_mark_eV": null, "upper_mark_eV": -1.5}, "C 2p": {"electrons_per_atom": 3.3, "centre_eV": -3.82, "lower_mark_eV": -5.6, "upper_mark_eV": -2.6}}, "states_at_the_fermi_level_per_eV_per_atom": 0.25, "mean_states_per_eV_per_atom_in_ranges_from_the_fermi_level": {"−1.5 to 0 eV": 0.23, "−0.3 to 0 eV": 0.21, "0 to 0.3 eV": 0.29, "0 to 1.5 eV": 0.4}, "shares_at_the_fermi_level_percent": {"Hf 5d": 71, "Sn 5p": 16, "C 2p": 6, "Sn 5s": 2, "the rest": 5}, "states_at_the_fermi_level_per_eV_per_atom_of_its_element": {"Hf 5d": 0.36, "Sn 5s": 0.022, "Sn 5p": 0.2, "C 2p": 0.054}}, "structure": {"cell": {"a": 3.33, "c": 51.088}, "sites": [["Hf", "3a", 0, 0, 0], ["Hf", "6c", 0, 0, 0.1905], ["Hf", "6c", 0, 0, 0.2839], ["Sn", "6c", 0, 0, 0.0961], ["C", "3b", 0, 0, 0.5], ["C", "6c", 0, 0, 0.3602]], "relaxed_in": "r²SCAN", "starting_structure": "a calculated one, made by putting other elements into a structure from the Materials Project or the Crystallography Open Database and relaxing it with the learned potential PET-OMat"}, "ground_state": {"method": "r²SCAN", "program": "our DFT code", "energy_above_hull_meV_per_atom": 0, "magnetic_order": "none"}, "notes_on_the_results": {"notes": ["Part of Hf 5d lies far down, among the s bands, which pull its lower mark down to −9.1 eV, and can pull its centre too, which comes out at −3.52 eV, so neither is given as a value.", "Part of Sn 5p lies far down, among the s bands, which pull its lower mark down to −7.6 eV, so that isn't given as a value.", "Within 1.5 eV of the Fermi level the density of states, per eV and atom and averaged over about 0.1 eV, is highest (0.55) at the upper end of that range. Within 1.5 eV of the Fermi level it is lowest (0.19) at −0.90 eV."]}, "run_times": {"this_property": ["Our DFT code, r²SCAN single point with density of states (10 atoms, 12×12×12 k-mesh, 23×23×23 k-mesh for the density of states): 84 s on 16 vCPUs (AMD EPYC)."]}}